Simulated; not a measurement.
{"step": "H in the O vacancy → the vacancy + H on a nearby anion, in a cell of charge +1", "site": "a vacancy of O", "place": "0.1 Å into the amorphous SiO₂ from interface 3, the second interface of SiO₂ with HfO₂", "stack": "HfO₂/SiO₂ on Si(001)", "series": ["the step H in the O vacancy → the vacancy + H on a nearby anion, in a cell of charge +1, at the O vacancy of amorphous SiO₂ in a stack of HfO₂/SiO₂ on Si(001), by its depth at interface 3, the second interface of SiO₂ with HfO₂"], "model": "The clean cell has 289 atoms and is 10.9 × 10.9 Å in the plane. It repeats 16 Å of Si, 6 Å of amorphous SiO₂, 10 Å of amorphous HfO₂ and 6 Å of amorphous SiO₂, with no vacuum. The cell is a periodic stack of 16 Å of Si(001), at its own r²SCAN lattice in the plane, and 10 Å of amorphous HfO₂, of about 9.5 g/cm³, with 6 Å of amorphous SiO₂ between them on each side. The channel's two faces have 24 Si–O and 4 Si–H bonds, and 2 Si–Si between their own atoms. The film has just enough oxygen to close every shell. The learned potentials NEP89 and PET-MAD melted the film and cooled it over about 160 ps, with restraints that kept the faces' chosen bonds, the layers and a small dipole, and kept it from crystallising. It was chosen from several such quenches for a clean gap and a weak field in the channel, in r²SCAN. r²SCAN made and undid 24 defects in it, to let it settle, and relaxed its atoms and its period. A real interface has many local structures, and this is only one model.", "method": "Plane-wave PAW DFT in our DFT code, with waves that fade out about a cutoff of 510 eV and end at 561, the one k-point (¼, ¼, ¼) and 0.01 eV of Gaussian smearing. A model of springs sketched routes for this step, with its possible partners and the sides from which they meet. A learned potential followed those, and proposed 4 routes. The meta-GGA r²SCAN took a single point at each one's top, and relaxed the ends of the lowest 1, with all atoms free in a fixed lattice. It ran a climbing-image nudged elastic band of five inner images on 1 of them. The screened hybrid HSE06 then relaxed that route's ends and band again. The values in the double range-separated hybrid HISS are single points on HSE06's structures. A charge's periodic images are removed by this study's own solution of Komsa and Pasquarello's model for layered dielectrics. A band edge is the bulk's in the same functional, lined up by the potential in its layer. Every functional's start, top and end were solved with a search for lower electronic states. This is one step at one site of one model, and another mechanism can be lower. The energies have no vibrations, tunnelling or temperature.", "known_errors": "Against 10 measured activation energies of H₂'s reaction with dangling bonds and of the H's loss, with zero-point terms, HSE06 was 0.35 eV off on average (16% of their size). That missed our marks, but beat predicting no change between like cases. The others' mean misses were: HISS 0.36 eV (17%), r²SCAN 0.39 eV (18%). At the Si and Ge of a channel, its barriers counted from H₂ in the gas were on average 0.33 eV too low (21%), and its energies to free an H atom 0.48 eV too high (18%). Some of the measured barriers count from H₂ dissolved in the oxide, which could move that first error by 0.1 eV (6%) either way. Those are all in Si, SiGe, SiC or SiO₂, and no other material's, passivant's or step's energy was checked. In 162 cases drawn at random, a wider search from another seed found a top over 0.1 eV lower in r²SCAN for 11, by up to 1.05 eV (65% of its barrier). In 124 cases, VASP's r²SCAN barrier on the same structures differed by 0.01 eV on average (0.9%).", "conventions": "The reaction energy is the end's less the start's. Each is this route's own local minimum, with the reactants or the products side by side, and their lowest form can lie well under it. Atoms keep their numbers in the clean stack, but for added ones and the site's own H, which follow those, and z runs across the layers. Each near atom is given in one periodic image, so a bond may cross the cell's edge. An IAO charge is an atom's charge in our DFT code's intrinsic atomic orbitals. This thin cell's gap is wider than the bulk's, so it can hold a carrier on atoms that it would leave in a thick layer.", "bonds_in_HSE06": {"broken": ["Hf266–H290", "Hf278–H290"], "formed": ["O219–H290"]}, "barrier_eV": {"HSE06": 2.1, "HISS": 2.3, "r²SCAN": 2.12}, "reverse_barrier_eV": {"HSE06": 0.2, "HISS": 0.27, "r²SCAN": 0.14}, "reaction_energy_eV": {"HSE06": 1.9, "HISS": 2.03, "r²SCAN": 1.98}, "agreement_of_the_functionals": {"spread_of_the_barrier": "0.20 eV, or 10% of HSE06's barrier", "all_give_the_reaction_energy_one_sign": true}, "paths": {"HSE06": {"distance_along_it_angstrom": [0.0, 0.37, 0.74, 1.22, 1.62, 2.0, 2.36], "uncorrected_energy_eV": [0.0, 0.04, 0.28, 1.34, 2.13, 1.98, 1.95], "lengths_angstrom": {"O219–H290": [2.51, 2.39, 2.12, 1.64, 1.19, 1.0, 0.98], "Hf266–H290": [1.9, 1.89, 1.89, 1.93, 2.04, 2.31, 2.47], "Hf278–H290": [2.01, 1.99, 2.02, 2.28, 2.57, 2.8, 2.9]}}, "r²SCAN": {"distance_along_it_angstrom": [0.0, 0.37, 0.78, 1.21, 1.65, 1.99, 2.34], "uncorrected_energy_eV": [0.0, 0.04, 0.34, 1.31, 2.15, 2.06, 2.04], "lengths_angstrom": {"O219–H290": [2.51, 2.4, 2.09, 1.66, 1.17, 1.01, 0.99], "Hf266–H290": [1.9, 1.88, 1.88, 1.92, 2.06, 2.3, 2.48], "Hf278–H290": [2.01, 1.99, 2.03, 2.27, 2.59, 2.79, 2.9]}}}, "hydrogen's_vibrations_in_r²SCAN": {"moving_atoms_with_all_others_held": ["H290"], "harmonic_modes_per_cm": {"start": [795, 1148, 1667], "top": ["944i", 957, 1576], "end": [650, 802, 3246]}, "zero_point_energy_to_add_eV": {"barrier": {"H": -0.067, "D": -0.047}, "reverse_barrier": {"H": -0.134, "D": -0.095}, "reaction_energy": {"H": 0.067, "D": 0.048}}}, "rates": {"about": "Estimates as (kT/h) exp(−barrier/kT), with any zero-point term above, and with no entropy or tunnelling. They are for atoms that already lie as at that end, so the supply of a reactant isn't in them. A barrier under 0.15 eV has none, nor has a path with no top between its ends, or an end that is held or that lies over a dip. The isotope ratio is from the harmonic partition functions of the modes above. An error of 0.1 eV is a factor of 18 at 125 °C, and of 6 at 400 °C.", "forward at 125 °C": {"log10_per_second": {"HSE06": -12.8, "HISS": -15.3, "r²SCAN": -13.1}, "spread_in_decades": 2.5, "rate_over_that_with_D_for_every_moving_H": 1.9}, "forward at 400 °C": {"log10_per_second": {"HSE06": -2.1, "HISS": -3.6, "r²SCAN": -2.2}, "spread_in_decades": 1.5, "rate_over_that_with_D_for_every_moving_H": 1.6}}, "electrons_in_HSE06": {"gap of Si, eV": 1.13, "start": {"iao_charges": {"H290": -0.26, "Hf266": 1.57, "Hf278": 1.56, "Hf170": 1.63, "O219": -0.8}, "localised orbitals over the valence edge of Si": [{"eV": 2.12, "spin": "both", "filling": 0.0, "largest_shares": {"Hf266": 0.26, "H290": 0.08, "O187": 0.05}}]}, "top": {"iao_charges": {"H290": 0.18, "Hf266": 1.29, "Hf278": 1.45, "Hf170": 1.6, "O219": -0.81}, "localised orbitals over the valence edge of Si": [{"eV": -1.25, "spin": "both", "filling": 1.0, "largest_shares": {"H290": 0.28, "Hf266": 0.23, "Hf278": 0.13, "O219": 0.11}}, {"eV": 2.31, "spin": "both", "filling": 0.0, "largest_shares": {"Hf266": 0.13, "Hf278": 0.05, "Hf126": 0.05, "Hf182": 0.04}}]}, "end": {"iao_charges": {"H290": 0.36, "Hf266": 1.19, "Hf278": 1.39, "Hf170": 1.57, "O219": -0.79}, "localised orbitals over the valence edge of Si": [{"eV": -0.67, "spin": "both", "filling": 1.0, "largest_shares": {"Hf266": 0.36, "Hf278": 0.2, "H290": 0.12}}]}}, "ends_in_HSE06": {"start": [{"atom": "H290", "bonds_angstrom": {"Hf266": 1.9, "Hf278": 2.012}, "bond_angles_degrees": [112.9]}, {"atom": "Hf266", "bonds_angstrom": {"H290": 1.9, "O155": 1.96, "O187": 2.063, "O219": 2.11, "O145": 2.144, "O192": 2.259}}, {"atom": "Hf278", "bonds_angstrom": {"O157": 1.95, "H290": 2.012, "O235": 2.041, "O226": 2.079, "O145": 2.234, "O191": 2.236, "O186": 2.306}}, {"atom": "Hf170", "bonds_angstrom": {"O162": 1.935, "O171": 1.968, "O207": 2.046, "O186": 2.087, "O248": 2.195}}, {"atom": "O219", "bonds_angstrom": {"Hf204": 2.073, "Hf266": 2.11, "Hf126": 2.115}, "bond_angles_degrees": [98.3, 110.2, 140.2]}], "end": [{"atom": "H290", "bonds_angstrom": {"O219": 0.981}}, {"atom": "Hf266", "bonds_angstrom": {"O155": 1.91, "O187": 2.092, "O145": 2.122, "O219": 2.383, "O192": 2.46}}, {"atom": "Hf278", "bonds_angstrom": {"O157": 1.954, "O235": 2.101, "O226": 2.126, "O145": 2.237, "O186": 2.276, "O191": 2.319}}, {"atom": "Hf170", "bonds_angstrom": {"O162": 1.953, "O171": 1.968, "O186": 2.074, "O207": 2.08, "O248": 2.222}}, {"atom": "O219", "bonds_angstrom": {"H290": 0.981, "Hf204": 2.183, "Hf126": 2.288, "Hf266": 2.383}, "bond_angles_degrees": [83.4, 95.3, 103.4, 120.5, 121.5, 134.6]}]}, "near_atoms_in_HSE06_angstrom": {"start": {"H290": [-0.69, -0.35, 0.94], "O219": [0.99, 0.93, -0.41], "Hf266": [0.86, 0.49, 1.65], "O226": [-0.48, -2.3, -0.93], "Hf278": [-0.65, -2.36, 1.14], "O187": [-0.15, 2.27, 1.41], "O145": [1.39, -1.59, 1.62], "Hf126": [0.19, 2.85, -0.8], "O207": [-2.39, 1.82, -0.44], "Hf204": [2.35, 0.85, -1.97], "O288": [1.84, -1.09, -2.49], "Hf170": [-3.28, 0.42, 0.76], "O186": [-2.82, -1.57, 1.17], "O227": [-0.57, 2.18, -2.47], "O192": [3.08, 0.09, 1.49], "O155": [0.04, 0.1, 3.39], "Hf136": [0.01, -2.01, -2.85], "O248": [-3.27, -0.5, -1.23], "O137": [2.0, 2.95, -1.64], "Si198": [3.05, -1.6, 1.79], "O157": [-0.93, -2.3, 3.07], "O240": [3.93, 0.72, -0.92], "O171": [-3.05, 1.16, 2.57], "Si203": [-0.91, -1.05, 4.09]}, "top, those over 0.1 Å from the start": {"H290": [0.0, 0.0, 0.0], "O219": [0.78, 0.77, -0.47], "Hf266": [0.83, 0.49, 1.8], "Hf278": [-0.59, -2.23, 1.12], "O145": [1.43, -1.57, 1.72], "Hf126": [0.06, 2.84, -0.81], "O207": [-2.27, 1.85, -0.48], "O155": [-0.01, 0.1, 3.48], "O137": [1.92, 2.85, -1.54]}, "end, those over 0.1 Å from the start": {"H290": [0.17, -0.03, -0.51], "O219": [0.8, 0.72, -0.52], "Hf266": [0.73, 0.44, 1.85], "O226": [-0.45, -2.2, -0.94], "Hf278": [-0.65, -2.25, 1.17], "O145": [1.41, -1.56, 1.73], "Hf126": [0.07, 2.87, -0.82], "O207": [-2.28, 1.86, -0.48], "Hf170": [-3.17, 0.46, 0.78], "O155": [-0.03, 0.1, 3.56], "O137": [1.93, 2.8, -1.52], "Si203": [-0.99, -1.11, 4.16]}}, "run_times": ["r²SCAN relaxation in our DFT code (289 atoms): 156 s on 16 vCPUs (AMD EPYC).", "r²SCAN single point with a search for lower states in our DFT code, 4 runs (289 atoms): 184 to 1,660 s each on 32 vCPUs (AMD EPYC, Intel Xeon).", "sketches of the reaction's routes from a model of springs: 4 s on 2 vCPUs (AMD EPYC).", "searches for saddles and their ends with a learned potential, and not DFT (289 atoms): 40 s on one shared H100.", "r²SCAN single point in our DFT code, 4 runs (289 atoms): 64 to 163 s each on 16 vCPUs (AMD EPYC, AMD EPYC 9R45, Intel Xeon).", "r²SCAN relaxation of a reaction's end in our DFT code, 2 runs (289 atoms): 379 to 937 s each on 16 vCPUs (AMD EPYC, Intel Xeon).", "r²SCAN elastic band in our DFT code (289 atoms): 1,220 s on 32 vCPUs (Intel Xeon).", "HSE06 relaxation in our DFT code (289 atoms): 481 s on 32 vCPUs (AMD EPYC).", "HSE06 single point with a search for lower states in our DFT code, 4 runs (289 atoms): 74 to 81 s each on one H100.", "HSE06 relaxation of a reaction's end in our DFT code, 2 runs (289 atoms): 26 to 34 s each on one H100.", "HSE06 elastic band in our DFT code (289 atoms): 139 s on one H100.", "HISS single point with a search for lower states in our DFT code, 3 runs (289 atoms): 94 to 150 s each on one H100.", "HISS single point with a search for lower states in our DFT code (289 atoms): 100 s on one H200.", "r²SCAN displacements of hydrogen in our DFT code, 3 runs (289 atoms): 271 to 606 s each on 16 vCPUs (AMD EPYC, Intel Xeon)."]}